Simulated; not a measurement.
{"formula": "Na3Tl5I8", "space_group": "R-3m", "property": "relaxed structure and formation energy", "method": {"name": "r²SCAN+rVV10", "program": "our DFT code"}, "notes": ["A learned potential took the relaxation's first steps, and DFT finished it. No distortion of lower symmetry was looked for, except any that an order of spins or orbitals brings, so the crystal may be unstable against one.", "The values with spin–orbit coupling rest on a further run, with no atom moved. All the others leave it out. In our tests on six compounds, our DFT code and VASP differed by 0.01 eV per atom on average in the coupling's effect on the formation energy.", "The hull is built from a list of measured and predicted phases of these elements, in the same method. Most of those were relaxed by a learned potential and then loosely by DFT, which in a few left the potential's cell as it was.", "Without spin–orbit coupling, which lowers free atoms of Tl, Pb, Bi and Po, the cohesive energy is too high.", "A label such as Tl1 counts that element's sites, in the structure's order.", "The formation energy is relative to bcc Na, hcp Tl and solid I₂.", "Our list of phases has no other structure of this formula, so none was compared.", "Without spin–orbit coupling, the gap in r²SCAN+rVV10 of a halide of Tl or Pb is typically about 10% too narrow.", "With spin–orbit coupling a gap in r²SCAN+rVV10 is usually too narrow, so it needn't be nearer the real one than the gap without."], "structure": {"cell": {"a": 9.493, "c": 23.829}, "sites": [["Na", "9d", 0.5, 0, 0.5], ["Tl", "3a", 0, 0, 0], ["Tl", "3b", 0, 0, 0.5], ["Tl", "9e", 0.5, 0, 0], ["I", "6c", 0, 0, 0.2416], ["I", "18h", 0.1604, 0.8396, 0.0895]], "relaxed_in": "r²SCAN+rVV10", "before_relaxation": {"source": "a calculated one from the Alexandria database", "space_group": "R-3m", "cell": {"a": 9.709, "c": 24.112}, "sites": [["Na", "9d", 0.5, 0, 0.5], ["Tl", "3a", 0, 0, 0], ["Tl", "3b", 0, 0, 0.5], ["Tl", "9e", 0.5, 0, 0], ["I", "6c", 0, 0, 0.2419], ["I", "18h", 0.1607, 0.8393, 0.0893]]}}, "values": {"formation_energy_eV_per_atom": -0.979, "energy_above_hull_meV_per_atom": 25, "cohesive_energy_eV_per_atom": 2.65, "band_gap_eV": 2.27, "gap_is_direct": true, "least_direct_gap_eV": 2.27, "density_g_per_cm3": 5.64, "volume_Å3_per_atom": 38.75, "magnetic_order": "none", "formation_energy_with_spin_orbit_eV_per_atom": -0.922, "band_gap_with_spin_orbit_eV": 1.79, "least_direct_gap_with_spin_orbit_eV": 1.79, "dimensions_of_bonding": 3, "is_polar": false, "nearest_neighbours_Å": {"Na–I": 3.26, "Tl–I": 3.39}, "neighbours": {"Na": "6 I (4 at 3.26 and 2 at 3.27 Å) [NaI₆ octahedron, angles 87 to 93°]", "Tl1": "6 I at 3.39 Å [TlI₆ octahedron, angles 85 to 95°]", "Tl2": "6 I at 3.39 Å [TlI₆ octahedron, angles 87 to 93°]", "Tl3": "6 I at 3.51 Å [TlI₆ octahedron, angles 85 to 95°]", "I1": "3 Na at 3.27 Å and 3 Tl at 3.51 Å", "I2": "2 Na at 3.26 Å and 4 Tl (2 at 3.39 and 2 at 3.51 Å)"}, "lowest_mixture_of_other_formulas": [{"formula": "TlI", "space_group": "Cmcm", "share_of_atoms": 0.625, "formation_energy_eV_per_atom": -0.724, "structure_is_from": "the Materials Project"}, {"formula": "NaI", "space_group": "Fm-3m", "share_of_atoms": 0.375, "formation_energy_eV_per_atom": -1.472, "structure_is_from": "the Materials Project"}], "energy_above_that_mixture_meV_per_atom": 25}, "notes_on_the_results": {"notes": ["Through its 6 I, Na shares edges with 4 Na and 8 Tl, and corners with 6 Tl. Through their 6 I, Tl1 and Tl2 each share edges with 6 Na and 6 Tl, and corners with 6 Tl (Tl–I–Tl 174°). Through its 6 I, Tl3 shares edges with 4 Na and 8 Tl, and corners with 6 Na.", "The relaxed crystal is itself among the listed phases, one from Alexandria.", "No moments survive from a start with parallel spins.", "The band gap is direct, at Γ."], "on_the_method": {"known_error": "On compounds with a large volume per atom in our tests, it missed measured formation enthalpies by 0.06 eV per atom and volumes by 1.7% on average. Its competing phases and elements may have used any of our builds. Put on one zero, their energies agreed within 0.13 meV per atom in nine of ten, but about one magnetic run in fifty ended in another state."}}, "run_times": {"relaxation_and_ground_state": ["The learned potential PET-MAD, first guess at the structure, which DFT may not use (16 atoms): 10 s on 4 vCPUs (Intel Xeon).", "Our DFT code, r²SCAN+rVV10 single point, 2 runs (16 atoms, 16 k-points): 19 s and 30 s (spin-polarised) on 4 vCPUs (Intel Xeon).", "Our DFT code, r²SCAN+rVV10 relaxation, 2 runs (16 atoms): 10 s (16 k-points, 4 steps) and 16 s (4×4×4 k-mesh, 2 steps) on 16 vCPUs (Intel Xeon).", "Our DFT code, r²SCAN+rVV10 single point with band energies (16 atoms, 16 k-points, bands at 26 k-points): 12 s on 16 vCPUs (Intel Xeon).", "Our DFT code, r²SCAN+rVV10 single point with band energies (16 atoms, 16 k-points, bands at 3 k-points): 21 s on 4 vCPUs (Intel Xeon).", "Our DFT code, r²SCAN+rVV10+SOC single point with band energies, 2 runs (16 atoms, 16 k-points): 13 s (bands at 7 k-points) and 19 s (with a search for the band edges over many further k-points) on 16 vCPUs (Intel Xeon).", "Together these used 24 vCPU-minutes."]}}